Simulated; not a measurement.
{"series": "The ions of PtL (L neutral), in the gas", "what_changes": "the ligand L", "about": "These values are gathered from the members' own records, and the series may have further members that aren't given here. A pair of members is compared in the methods that have both. The methods disagree on it if two put it in opposite orders, each by more than any stated margin, and it's otherwise too close to tell if one is within that margin. Signs are counted likewise. A percentage is null where the mean size is within the margin. Agreement between methods doesn't show that they're right.", "quantities": [{"quantity": "the vertical ionisation energy, in eV", "methods_and_checks": ["Single points in PySCF, in a triple-zeta basis with diffuse functions (quadruple zeta for CCSD(T)), on ωB97X-D3(BJ) structures, with a shared spin–orbit shift and, unless the value is vertical, zero-point energy. A member may never have been made. The check that follows covers only the members that are marked as within it. On 24 measured vertical ionisation energies of transition metals' compounds (d⁰ and d¹⁰ halides and oxides, metallocenes and two carbonyls), ωB97M-V is off by a mean of 0.22 eV (2.3%), which passes the limit of 5% that was set beforehand, as do its trends."], "members": [{"member": "Pt(cod) (L = cod, 1,5-cyclooctadiene)", "ωB97M-V": 7.45, "PBE0-D3(BJ)": 7.5, "r²SCAN-D4": 7.47, "B2GP-PLYP-D3(BJ)": 7.75}, {"member": "Pt(CO) (L = CO, carbonyl)", "note": "ωB97M-V is 0.35 eV from CCSD(T) for this value, so the main value is unsure.", "ωB97M-V": 9.01, "PBE0-D3(BJ)": 9.21, "r²SCAN-D4": 9.43, "B2GP-PLYP-D3(BJ)": 9.39, "CCSD(T)": 9.36}, {"member": "Pt(PF3) (L = PF3, trifluorophosphine)", "note": "ωB97M-V is 0.36 eV from CCSD(T) for this value, so the main value is unsure.", "ωB97M-V": 8.84, "PBE0-D3(BJ)": 8.98, "r²SCAN-D4": 9.1, "B2GP-PLYP-D3(BJ)": 9.19, "CCSD(T)": 9.2}, {"member": "Pt(PMe3) (L = PMe3, trimethylphosphine)", "note": "ωB97M-V is 0.43 eV from CCSD(T) for this value, so the main value is unsure.", "ωB97M-V": 6.91, "PBE0-D3(BJ)": 7.02, "r²SCAN-D4": 7.21, "B2GP-PLYP-D3(BJ)": 7.27, "CCSD(T)": 7.34}], "agreement": {"margin": 0.05, "all methods": {"on_each_member's_sign": {"agree": 4, "disagree": 0}, "on_each_pair's_order": {"agree": 6, "disagree": 0}}, "PBE0-D3(BJ) against ωB97M-V": {"on_each_member's_sign": {"agree": 4, "disagree": 0}, "on_each_pair's_order": {"agree": 6, "disagree": 0}, "mean_difference": 0.125, "mean_absolute_difference_as_percent_of_the_mean_size": 1.6, "mean_absolute_difference_in_changes_between_members_as_percent_of_their_mean_size": 6.2}, "r²SCAN-D4 against ωB97M-V": {"on_each_member's_sign": {"agree": 4, "disagree": 0}, "on_each_pair's_order": {"agree": 6, "disagree": 0}, "mean_difference": 0.25, "mean_absolute_difference_as_percent_of_the_mean_size": 3.1, "mean_absolute_difference_in_changes_between_members_as_percent_of_their_mean_size": 16.1}, "B2GP-PLYP-D3(BJ) against ωB97M-V": {"on_each_member's_sign": {"agree": 4, "disagree": 0}, "on_each_pair's_order": {"agree": 6, "disagree": 0}, "mean_difference": 0.347, "mean_absolute_difference_as_percent_of_the_mean_size": 4.3, "mean_absolute_difference_in_changes_between_members_as_percent_of_their_mean_size": 3.3}, "CCSD(T) against ωB97M-V": {"on_each_member's_sign": {"agree": 3, "disagree": 0}, "on_each_pair's_order": {"agree": 3, "disagree": 0}, "mean_difference": 0.38, "mean_absolute_difference_as_percent_of_the_mean_size": 4.6, "mean_absolute_difference_in_changes_between_members_as_percent_of_their_mean_size": 3.8}}}, {"quantity": "the adiabatic ionisation energy, in eV", "methods_and_checks": ["Single points in PySCF, in a triple-zeta basis with diffuse functions (quadruple zeta for CCSD(T)), on ωB97X-D3(BJ) structures, with a shared spin–orbit shift and, unless the value is vertical, zero-point energy. A member may never have been made. Each ion has the lowest form that any start reached. Other isomers weren't searched for, and may lie lower. The check that follows covers only the members that are marked as within it. On 23 measured adiabatic ionisation energies of transition metals' compounds (small oxides, carbonyls, Cp compounds and three monofluorides), ωB97M-V is off by a mean of 0.22 eV (2.9%), which passes the limit of 5% that was set beforehand, as do its trends."], "members": [{"member": "Pt(cod) (L = cod, 1,5-cyclooctadiene)", "note": "Pt(cod)⁺ has 2 new Pt–C contacts at a bonding distance (2.17, 2.18 Å). So this value isn't comparable with an intact ion's.", "ωB97M-V": 5.85, "PBE0-D3(BJ)": 5.84, "r²SCAN-D4": 5.85, "B2GP-PLYP-D3(BJ)": 6.02}, {"member": "Pt(CO) (L = CO, carbonyl)", "note": "It's within the check. ωB97M-V is 0.42 eV from CCSD(T) for this value, so the main value is unsure.", "ωB97M-V": 8.88, "PBE0-D3(BJ)": 9.17, "r²SCAN-D4": 9.45, "B2GP-PLYP-D3(BJ)": 9.35, "CCSD(T)": 9.3}, {"member": "Pt(PF3) (L = PF3, trifluorophosphine)", "note": "ωB97M-V is 0.35 eV from CCSD(T) for this value, so the main value is unsure.", "ωB97M-V": 8.5, "PBE0-D3(BJ)": 8.65, "r²SCAN-D4": 8.83, "B2GP-PLYP-D3(BJ)": 8.86, "CCSD(T)": 8.85}, {"member": "Pt(PMe3) (L = PMe3, trimethylphosphine)", "note": "ωB97M-V is 0.45 eV from CCSD(T) for this value, so the main value is unsure.", "ωB97M-V": 6.69, "PBE0-D3(BJ)": 6.82, "r²SCAN-D4": 7.02, "B2GP-PLYP-D3(BJ)": 7.07, "CCSD(T)": 7.14}], "agreement": {"margin": 0.05, "all methods": {"on_each_member's_sign": {"agree": 4, "disagree": 0}, "on_each_pair's_order": {"agree": 6, "disagree": 0}}, "PBE0-D3(BJ) against ωB97M-V": {"on_each_member's_sign": {"agree": 4, "disagree": 0}, "on_each_pair's_order": {"agree": 6, "disagree": 0}, "mean_difference": 0.14, "mean_absolute_difference_as_percent_of_the_mean_size": 1.9, "mean_absolute_difference_in_changes_between_members_as_percent_of_their_mean_size": 8.4}, "r²SCAN-D4 against ωB97M-V": {"on_each_member's_sign": {"agree": 4, "disagree": 0}, "on_each_pair's_order": {"agree": 6, "disagree": 0}, "mean_difference": 0.307, "mean_absolute_difference_as_percent_of_the_mean_size": 4.1, "mean_absolute_difference_in_changes_between_members_as_percent_of_their_mean_size": 15.7}, "B2GP-PLYP-D3(BJ) against ωB97M-V": {"on_each_member's_sign": {"agree": 4, "disagree": 0}, "on_each_pair's_order": {"agree": 6, "disagree": 0}, "mean_difference": 0.345, "mean_absolute_difference_as_percent_of_the_mean_size": 4.6, "mean_absolute_difference_in_changes_between_members_as_percent_of_their_mean_size": 8.4}, "CCSD(T) against ωB97M-V": {"on_each_member's_sign": {"agree": 3, "disagree": 0}, "on_each_pair's_order": {"agree": 3, "disagree": 0}, "mean_difference": 0.407, "mean_absolute_difference_as_percent_of_the_mean_size": 5.1, "mean_absolute_difference_in_changes_between_members_as_percent_of_their_mean_size": 4.6}}}, {"quantity": "the adiabatic electron affinity, in eV", "methods_and_checks": ["Single points in PySCF, in a triple-zeta basis with diffuse functions (quadruple zeta for CCSD(T)), on ωB97X-D3(BJ) structures, with a shared spin–orbit shift and, unless the value is vertical, zero-point energy. A member may never have been made. Each ion has the lowest form that any start reached. Other isomers weren't searched for, and may lie lower. The check that follows covers only the members that are marked as within it. On 36 measured adiabatic electron affinities of transition metals' compounds (mostly oxides and carbonyls, with only two halides), ωB97M-V is off by a mean of 0.20 eV (9.8%), which passes the limit of 12% that was set beforehand, as do its trends."], "members": [{"member": "Pt(cod) (L = cod, 1,5-cyclooctadiene)", "ωB97M-V": 0.6, "PBE0-D3(BJ)": 0.67, "r²SCAN-D4": 0.79, "B2GP-PLYP-D3(BJ)": 0.65}, {"member": "Pt(CO) (L = CO, carbonyl)", "ωB97M-V": 0.98, "PBE0-D3(BJ)": 1.14, "r²SCAN-D4": 1.28, "B2GP-PLYP-D3(BJ)": 1.2, "CCSD(T)": 1.19}, {"member": "Pt(PF3) (L = PF3, trifluorophosphine)", "ωB97M-V": 1.19, "PBE0-D3(BJ)": 1.3, "r²SCAN-D4": 1.42, "B2GP-PLYP-D3(BJ)": 1.32, "CCSD(T)": 1.3}, {"member": "Pt(PMe3) (L = PMe3, trimethylphosphine)", "note": "Pt(PMe3)⁻ holds its electron so weakly that more diffuse functions might bind it markedly more.", "ωB97M-V": 0.13, "PBE0-D3(BJ)": 0.25, "r²SCAN-D4": 0.35, "B2GP-PLYP-D3(BJ)": 0.2, "CCSD(T)": 0.27}], "agreement": {"margin": 0.05, "all methods": {"on_each_member's_sign": {"agree": 4, "disagree": 0}, "on_each_pair's_order": {"agree": 6, "disagree": 0}}, "PBE0-D3(BJ) against ωB97M-V": {"on_each_member's_sign": {"agree": 4, "disagree": 0}, "on_each_pair's_order": {"agree": 6, "disagree": 0}, "mean_difference": 0.115, "mean_absolute_difference_as_percent_of_the_mean_size": 15.9, "mean_absolute_difference_in_changes_between_members_as_percent_of_their_mean_size": 7.9}, "r²SCAN-D4 against ωB97M-V": {"on_each_member's_sign": {"agree": 4, "disagree": 0}, "on_each_pair's_order": {"agree": 6, "disagree": 0}, "mean_difference": 0.235, "mean_absolute_difference_as_percent_of_the_mean_size": 32.4, "mean_absolute_difference_in_changes_between_members_as_percent_of_their_mean_size": 9.6}, "B2GP-PLYP-D3(BJ) against ωB97M-V": {"on_each_member's_sign": {"agree": 4, "disagree": 0}, "on_each_pair's_order": {"agree": 6, "disagree": 0}, "mean_difference": 0.118, "mean_absolute_difference_as_percent_of_the_mean_size": 16.2, "mean_absolute_difference_in_changes_between_members_as_percent_of_their_mean_size": 16.0}, "CCSD(T) against ωB97M-V": {"on_each_member's_sign": {"agree": 3, "disagree": 0}, "on_each_pair's_order": {"agree": 3, "disagree": 0}, "mean_difference": 0.153, "mean_absolute_difference_as_percent_of_the_mean_size": 20.0, "mean_absolute_difference_in_changes_between_members_as_percent_of_their_mean_size": 9.4}}}, {"quantity": "the peak of the total cross section for ionisation by electrons, in Å²", "methods_and_checks": ["The binary-encounter-Bethe (BEB) model, on PySCF's Hartree–Fock orbitals with its threshold moved to DFT's ionisation energy, or on G₀W₀'s levels from ωB97X-D3(BJ). Both have core potentials beyond Ne. On 1 measured peak cross section of a transition metal's compound, BEB on Hartree–Fock's levels is off by 0.30 Å² (2.0%), but that is too few to judge."], "members": [{"member": "Pt(cod) (L = cod, 1,5-cyclooctadiene)", "BEB on Hartree–Fock's levels": 27.0, "BEB on G₀W₀'s levels": 31.3}, {"member": "Pt(CO) (L = CO, carbonyl)", "BEB on Hartree–Fock's levels": 9.24, "BEB on G₀W₀'s levels": 10.7}, {"member": "Pt(PF3) (L = PF3, trifluorophosphine)", "BEB on Hartree–Fock's levels": 11.6, "BEB on G₀W₀'s levels": 13.7}, {"member": "Pt(PMe3) (L = PMe3, trimethylphosphine)", "BEB on Hartree–Fock's levels": 20.6, "BEB on G₀W₀'s levels": 24.0}], "agreement": {"BEB on G₀W₀'s levels against BEB on Hartree–Fock's levels": {"on_each_member's_sign": {"agree": 4, "disagree": 0}, "on_each_pair's_order": {"agree": 6, "disagree": 0}, "mean_difference": 2.81, "mean_absolute_difference_as_percent_of_the_mean_size": 16.5, "mean_absolute_difference_in_changes_between_members_as_percent_of_their_mean_size": 15.8}}}, {"quantity": "the mean static electronic polarisability, in Å³", "methods_and_checks": ["ωB97M-V without its VV10 term, in PySCF, with all electrons in x2c-TZVPPall and diffuse functions. The polarisability is the electronic part alone, from the dipole in small static fields. The check that follows covers only the members that are marked as within it. On 16 measured polarisabilities (of hydrides, halides, three metallocenes and OsO4), ωB97M-V is off by a mean of 0.31 Å³ (3.6%), which passes the limit of 6% that was set beforehand, as do its trends."], "members": [{"member": "Pt(cod) (L = cod, 1,5-cyclooctadiene)", "ωB97M-V": 19.0}, {"member": "Pt(CO) (L = CO, carbonyl)", "ωB97M-V": 7.35}, {"member": "Pt(PF3) (L = PF3, trifluorophosphine)", "ωB97M-V": 8.72}, {"member": "Pt(PMe3) (L = PMe3, trimethylphosphine)", "ωB97M-V": 16.0}]}]}